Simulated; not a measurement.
{"material": "Cu(111) on LiF(001) (rock salt structure)", "family": "metal films on oxides and halides", "design": {"metal": "Cu(111)", "substrate": "LiF(001)"}, "interface": "Cu(111) on LiF(001) (rock salt structure)", "metal_structure": "fcc", "model": "A clean film on a clean face, at 0 K. It is strained to a common cell with at least six of its atoms to a layer, and never to a smaller one or a multiple of that, even where the two lattices match, so it usually meets the face at many different sites. The work of adhesion is the work to part them, or twice the metal's surface energy if that is less. The contact angle follows from it by the Young–Dupré equation.", "method": "r²SCAN+rVV10 with PAW at 450 eV, in the DFT code. The learned potential PET-MAD searched for the face's reconstruction and the film's placing, and DFT relaxed the lowest that it found, with the ceramic's lower half held and the film's outer layers rigid. There is no dipole correction. Each material's crystal and surface energy, and an insulator's band edges, were calculated once beforehand, and aren't among this design's timed runs.", "check_against_measurements": {"summary": "The work of adhesion was compared with published wetting, mostly read at second hand (Harding 1970, Ogino 1973, Li 1992, Gladkikh 2015, and others). Nearly all is of liquid drops, whose works were divided by 0.78, the median ratio of the liquids' measured tensions to the calculated surface energies. On 46 pairs, changes were 0.73 J/m² off, against 0.84 for predicting none, but changes of substrate alone were no better than predicting none, and Fe, Co and Ni on silica came out about 1 J/m² too low. So the least change is supported only for a change of metal. A single contact angle, fitted to all pairs, does better, at 0.60. Pairs that reacted in the laboratory were left out, though some are allowed here, such as Ti on MgO. The angle was not scored, and the height and the barrier are unchecked. Three pairs that were found later, on Y₂O₃ and BaTiO₃, were missed by 0.4 to 0.6 J/m², and leave those figures nearly as they are. Only 16 of the listed crystals were compared, so the rest are unchecked, as are films of Sb, Bi and compounds.", "properties": {"work of adhesion": {"bar": "missed, with an error in a change of 0.73 J/m² where at most 0.45 was allowed, and 73% of signs right where 80% were needed", "least_change_taken_as_resolved": "0.8 J/m²"}}, "failed": {"a work of adhesion's change between two substrates": "an error in a change of 0.68 J/m², against a bar of 0.45 and 0.60 for predicting no change"}}, "work_of_adhesion_J_per_m2": 0.36, "work_to_part_J_per_m2": 0.36, "work_to_part_before_sides_relax_J_per_m2": 0.37, "work_to_part_by_PET_MAD_J_per_m2": 0.23, "given_back_as_sides_relax_J_per_m2": {"film": 0.0, "ceramic": 0.0}, "contact_angle_degrees": 143, "metal_surface_energy_J_per_m2": 1.85, "ceramic_surface_energy_mean_of_both_faces_J_per_m2": 0.54, "first_layer_above_highest_ceramic_atom_angstrom": 2.91, "first_layer_to_nearest_ceramic_atom": {"Cu–F": {"least_angstrom": 2.87, "mean_angstrom": 3.14, "film_atoms": 12, "film_atoms_near_the_least": 7, "near_means_within_angstrom": 0.35}, "Cu–Li": {"least_angstrom": 3.06, "mean_angstrom": 3.18, "film_atoms": 12, "film_atoms_near_the_least": 11, "near_means_within_angstrom": 0.35}}, "in_the_top_angstrom_of_a_cell_of_the_bare_face": "1 F and 1 Li", "area_angstrom2": 63.1, "film_principal_strains": [0.0257, -0.0656], "angle_as_laid_between_film_shortest_in_plane_bond_and_face_shortest_repeat_degrees": 5.7, "k_mesh": [4, 3, 1], "electron_barrier_with_HSE06_edges_eV": 6.8, "ceramic_HSE06_gap_on_its_mesh_eV": 11.8, "barrier_range_over_the_middle_atoms_eV": 0.02, "barrier_definition": "The bulk's HSE06 conduction edge, lined up on the electrostatic potential at the slab's middle atoms, less the slab's r²SCAN+rVV10 Fermi level. The range is the span of those atoms' line-ups. That span is between single sites of a thin, relaxed slab, and isn't the mean's error. In 173 test designs the innermost atoms alone moved the mean by at most about 0.25 eV.", "bulk_HSE06_and_r2SCAN_edges_seconds_on_16_CPUs": 9, "structure_relaxed_by_PET_MAD": {"cell_angstrom": [[2.81, 5.619, 0.0], [-8.428, 5.619, 0.0], [0.0, 0.0, 28.031]], "elements": ["F", "F", "F", "F", "F", "F", "F", "F", "Li", "Li", "Li", "Li", "Li", "Li", "Li", "Li", "F", "F", "F", "F", "F", "F", "F", "F", "Li", "Li", "Li", "Li", "Li", "Li", "Li", "Li", "F", "F", "F", "F", "F", "F", "F", "F", "Li", "Li", "Li", "Li", "Li", "Li", "Li", "Li", "F", "F", "F", "F", "F", "F", "F", "F", "Li", "Li", "Li", "Li", "Li", "Li", "Li", "Li", "F", "F", "F", "F", "F", "F", "F", "F", "Li", "Li", "Li", "Li", "Li", "Li", "Li", "Li", "Cu", "Cu", "Cu", "Cu", "Cu", "Cu", "Cu", "Cu", "Cu", "Cu", "Cu", "Cu", "Cu", "Cu", "Cu", "Cu", "Cu", "Cu", "Cu", "Cu", "Cu", "Cu", "Cu", "Cu", "Cu", "Cu", "Cu", "Cu", "Cu", "Cu", "Cu", "Cu", "Cu", "Cu", "Cu", "Cu", "Cu", "Cu", "Cu", "Cu", "Cu", "Cu", "Cu", "Cu", "Cu", "Cu", "Cu", "Cu"], "positions_angstrom": [[-4.215, 7.026, 5.5], [-4.215, 9.835, 5.5], [-1.405, 4.216, 5.5], [-1.405, 7.026, 5.5], [-4.215, 4.216, 5.5], [-7.024, 7.026, 5.5], [1.404, 4.216, 5.5], [-1.405, 1.407, 5.5], [-5.619, 5.622, 5.559], [-5.619, 8.431, 5.559], [-2.809, 2.812, 5.559], [-2.809, 5.622, 5.559], [-2.809, 8.431, 5.559], [0.0, 0.003, 5.559], [0.0, 2.812, 5.559], [0.0, 5.622, 5.559], [-5.619, 5.621, 7.512], [-5.619, 8.43, 7.512], [-2.809, 2.812, 7.512], [-2.809, 5.621, 7.512], [-2.809, 8.43, 7.512], [0.0, 0.002, 7.512], [0.0, 2.812, 7.512], [0.0, 5.621, 7.512], [-4.214, 7.026, 7.5], [-4.214, 9.835, 7.5], [-1.404, 4.216, 7.5], [-1.404, 7.026, 7.5], [-4.214, 4.216, 7.5], [-7.023, 7.026, 7.5], [1.405, 4.216, 7.5], [-1.404, 1.407, 7.5], [-4.214, 7.024, 9.497], [-4.214, 9.833, 9.497], [-1.405, 4.214, 9.497], [-1.405, 7.024, 9.497], [-4.214, 4.214, 9.497], [-7.024, 7.024, 9.497], [1.405, 4.214, 9.497], [-1.405, 1.405, 9.497], [-5.619, 5.619, 9.497], [-5.619, 8.428, 9.497], [-2.81, 2.81, 9.497], [-2.81, 5.619, 9.497], [-2.81, 8.428, 9.497], [0.0, 0.0, 9.497], [0.0, 2.81, 9.497], [0.0, 5.619, 9.497], [-5.604, 5.609, 11.529], [-5.612, 8.425, 11.515], [-2.821, 2.817, 11.544], [-2.806, 5.619, 11.546], [-2.793, 8.422, 11.541], [2.81, 5.622, 11.511], [-0.006, 2.819, 11.519], [-0.014, 5.632, 11.533], [-4.215, 7.022, 11.48], [-4.214, 9.834, 11.481], [-1.406, 4.218, 11.479], [-1.405, 7.026, 11.473], [-4.215, 4.214, 11.474], [-7.024, 7.025, 11.477], [1.403, 4.217, 11.477], [-1.407, 1.408, 11.482], [-4.209, 7.015, 13.558], [-4.21, 9.834, 13.524], [-1.407, 4.231, 13.579], [-1.405, 7.035, 13.659], [-4.21, 4.205, 13.646], [-7.022, 7.028, 13.521], [1.406, 4.218, 13.522], [-1.405, 1.412, 13.531], [-5.626, 5.631, 13.479], [-5.621, 8.441, 13.456], [-2.797, 2.813, 13.494], [-2.811, 5.622, 13.497], [-2.818, 8.431, 13.489], [2.811, 5.62, 13.451], [0.006, 2.802, 13.461], [0.01, 5.612, 13.482], [-5.737, 10.001, 16.349], [-3.168, 13.275, 16.359], [-3.407, 10.938, 16.369], [-7.821, 11.408, 16.368], [-5.251, 14.691, 16.364], [-5.493, 12.347, 16.352], [-9.942, 12.802, 16.217], [-7.36, 16.073, 16.297], [-7.588, 13.74, 16.349], [-12.07, 14.222, 16.352], [-9.494, 17.506, 16.315], [-9.724, 15.161, 16.227], [-4.783, 11.098, 18.416], [-5.012, 8.756, 18.413], [-2.431, 12.033, 18.41], [-6.89, 12.508, 18.42], [-7.123, 10.165, 18.422], [-4.548, 13.44, 18.418], [-9.008, 13.91, 18.356], [-9.241, 11.573, 18.378], [-6.659, 14.851, 18.407], [-11.086, 15.309, 18.391], [-11.322, 12.966, 18.375], [-8.761, 16.245, 18.365], [-3.823, 12.197, 20.475], [-4.057, 9.856, 20.475], [-4.291, 7.515, 20.475], [-5.93, 13.602, 20.475], [-6.164, 11.261, 20.475], [-6.398, 8.92, 20.475], [-8.037, 15.007, 20.475], [-8.271, 12.666, 20.475], [-8.505, 10.324, 20.475], [-10.144, 16.412, 20.475], [-10.378, 14.07, 20.475], [-10.612, 11.729, 20.475], [-5.54, 10.012, 22.531], [-2.964, 13.29, 22.531], [-3.198, 10.949, 22.531], [-7.647, 11.417, 22.531], [-5.072, 14.695, 22.531], [-5.306, 12.353, 22.531], [-9.754, 12.822, 22.531], [-7.179, 16.099, 22.531], [-7.413, 13.758, 22.531], [-11.861, 14.226, 22.531], [-9.286, 17.504, 22.531], [-9.52, 15.163, 22.531]]}, "structure_relaxed_by_DFT": {"cell_angstrom": [[2.81, 5.619, 0.0], [-8.428, 5.619, 0.0], [0.0, 0.0, 28.031]], "elements": ["F", "F", "F", "F", "F", "F", "F", "F", "Li", "Li", "Li", "Li", "Li", "Li", "Li", "Li", "F", "F", "F", "F", "F", "F", "F", "F", "Li", "Li", "Li", "Li", "Li", "Li", "Li", "Li", "F", "F", "F", "F", "F", "F", "F", "F", "Li", "Li", "Li", "Li", "Li", "Li", "Li", "Li", "F", "F", "F", "F", "F", "F", "F", "F", "Li", "Li", "Li", "Li", "Li", "Li", "Li", "Li", "F", "F", "F", "F", "F", "F", "F", "F", "Li", "Li", "Li", "Li", "Li", "Li", "Li", "Li", "Cu", "Cu", "Cu", "Cu", "Cu", "Cu", "Cu", "Cu", "Cu", "Cu", "Cu", "Cu", "Cu", "Cu", "Cu", "Cu", "Cu", "Cu", "Cu", "Cu", "Cu", "Cu", "Cu", "Cu", "Cu", "Cu", "Cu", "Cu", "Cu", "Cu", "Cu", "Cu", "Cu", "Cu", "Cu", "Cu", "Cu", "Cu", "Cu", "Cu", "Cu", "Cu", "Cu", "Cu", "Cu", "Cu", "Cu", "Cu"], "positions_angstrom": [[-4.215, 7.026, 5.5], [-4.215, 9.835, 5.5], [-1.405, 4.216, 5.5], [-1.405, 7.026, 5.5], [-4.215, 4.216, 5.5], [-7.024, 7.026, 5.5], [1.404, 4.216, 5.5], [-1.405, 1.407, 5.5], [-5.619, 5.622, 5.559], [-5.619, 8.431, 5.559], [-2.809, 2.812, 5.559], [-2.809, 5.622, 5.559], [-2.809, 8.431, 5.559], [0.0, 0.003, 5.559], [0.0, 2.812, 5.559], [0.0, 5.622, 5.559], [-5.619, 5.621, 7.512], [-5.619, 8.43, 7.512], [-2.809, 2.812, 7.512], [-2.809, 5.621, 7.512], [-2.809, 8.43, 7.512], [0.0, 0.002, 7.512], [0.0, 2.812, 7.512], [0.0, 5.621, 7.512], [-4.214, 7.026, 7.5], [-4.214, 9.835, 7.5], [-1.404, 4.216, 7.5], [-1.404, 7.026, 7.5], [-4.214, 4.216, 7.5], [-7.023, 7.026, 7.5], [1.405, 4.216, 7.5], [-1.404, 1.407, 7.5], [-4.214, 7.024, 9.497], [-4.214, 9.833, 9.497], [-1.405, 4.214, 9.497], [-1.405, 7.024, 9.497], [-4.214, 4.214, 9.497], [-7.024, 7.024, 9.497], [1.405, 4.214, 9.497], [-1.405, 1.405, 9.497], [-5.619, 5.619, 9.497], [-5.619, 8.428, 9.497], [-2.81, 2.81, 9.497], [-2.81, 5.619, 9.497], [-2.81, 8.428, 9.497], [0.0, 0.0, 9.497], [0.0, 2.81, 9.497], [0.0, 5.619, 9.497], [-5.615, 5.618, 11.473], [-5.617, 8.427, 11.471], [-2.811, 2.811, 11.476], [-2.809, 5.618, 11.476], [-2.807, 8.427, 11.474], [2.809, 5.619, 11.471], [-0.003, 2.812, 11.472], [-0.004, 5.62, 11.474], [-4.213, 7.024, 11.476], [-4.213, 9.834, 11.478], [-1.405, 4.215, 11.472], [-1.405, 7.024, 11.482], [-4.214, 4.214, 11.481], [-7.023, 7.024, 11.478], [1.405, 4.214, 11.478], [-1.405, 1.405, 11.478], [-4.211, 7.019, 13.471], [-4.211, 9.832, 13.46], [-1.41, 4.22, 13.483], [-1.407, 7.026, 13.48], [-4.213, 4.21, 13.48], [-7.022, 7.024, 13.459], [1.404, 4.214, 13.459], [-1.408, 1.407, 13.461], [-5.618, 5.623, 13.424], [-5.618, 8.432, 13.424], [-2.81, 2.809, 13.43], [-2.809, 5.62, 13.431], [-2.81, 8.428, 13.428], [2.81, 5.618, 13.424], [-0.001, 2.805, 13.424], [-0.001, 5.617, 13.425], [-5.74, 9.999, 16.405], [-3.17, 13.273, 16.413], [-3.406, 10.933, 16.417], [-7.835, 11.409, 16.422], [-5.262, 14.688, 16.421], [-5.501, 12.345, 16.409], [-9.95, 12.808, 16.345], [-7.368, 16.083, 16.368], [-7.602, 13.745, 16.406], [-12.068, 14.216, 16.407], [-9.491, 17.497, 16.378], [-9.722, 15.154, 16.345], [-4.783, 11.097, 18.469], [-5.015, 8.755, 18.467], [-2.436, 12.031, 18.463], [-6.89, 12.506, 18.472], [-7.122, 10.163, 18.474], [-4.548, 13.44, 18.472], [-9.003, 13.906, 18.443], [-9.238, 11.568, 18.452], [-6.659, 14.847, 18.464], [-11.096, 15.308, 18.456], [-11.333, 12.966, 18.448], [-8.763, 16.244, 18.438], [-3.819, 12.198, 20.526], [-4.053, 9.857, 20.526], [-4.287, 7.516, 20.526], [-5.926, 13.603, 20.526], [-6.16, 11.262, 20.526], [-6.394, 8.921, 20.526], [-8.033, 15.008, 20.526], [-8.267, 12.667, 20.526], [-8.501, 10.325, 20.526], [-10.14, 16.413, 20.526], [-10.374, 14.071, 20.526], [-10.608, 11.73, 20.526], [-5.536, 10.013, 22.582], [-2.96, 13.291, 22.582], [-3.194, 10.95, 22.582], [-7.643, 11.418, 22.582], [-5.067, 14.696, 22.582], [-5.301, 12.354, 22.582], [-9.75, 12.823, 22.582], [-7.174, 16.1, 22.582], [-7.409, 13.759, 22.582], [-11.857, 14.227, 22.582], [-9.282, 17.505, 22.582], [-9.516, 15.164, 22.582]]}, "run_times": ["search of a film's placings with PET-MAD (128 atoms): 70 s on 16 vCPUs (AMD EPYC).", "r²SCAN+rVV10 relaxation of a slab, 5 runs (48 to 128 atoms): 29 to 396 s each on 16 vCPUs (AMD EPYC).", "r²SCAN+rVV10 levels of a slab (128 atoms): 73 s on 16 vCPUs (AMD EPYC)."]}